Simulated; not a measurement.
{"formula": "BaBiNbO6", "space_group": "P-31c", "property": "Seebeck coefficient against doping and temperature", "of": {"carriers": "electrons"}, "method": {"name": "Boltzmann equation at a constant relaxation time, on r²SCAN's bands with spin–orbit coupling", "program": "The DFT code and BoltzTraP2 26.3.1", "known_error": "In our only tests with gaps over 1 eV in r²SCAN, on three oxides and TiCoSb, whose gaps reach 2.2 eV, it fell short of all 14 measured coefficients, typically by a third. Our checks add no k-points between the lines that a note describes, so a value can occasionally be off by several times what they show, above all where many bands cross near an edge, as in a supercell."}, "notes": ["Each mass is that of one parabolic band with as many electrons and the same conductivity or Seebeck coefficient.", "While one sign of carrier conducts, the coefficient depends on how the relaxation time changes with energy, and not on its length. The second set of values has scattering in proportion to the density of states, which in doped crystals missed measurements by more, nearly always falling short, and sometimes had the wrong sign.", "The highest power factor is sought among the dopings of 10¹⁷ to 10²¹ per cm³ that give the coefficient the carriers' own sign, and leave the Fermi level within 0.5 eV of the gap.", "Doping only moves the Fermi level in the static crystal's bands, which is crude at 10²¹ per cm³. Phonon drag and polarons are left out, and whether the crystal can be so doped or so heated isn't calculated.", "The remaining notes are on the crystal's structure and ground state.", "The gap in r²SCAN is typically 20 to 30% too narrow, by our tests."], "caution": "Some of these results are doubtful; see the notes after them.", "structure": {"cell": {"a": 5.521, "c": 11.337}, "sites": [["Ba", "2b", 0, 0, 0], ["Bi", "2c", "1/3", "2/3", 0.25], ["Nb", "2d", "2/3", "1/3", 0.25], ["O", "12i", 0.0138, 0.3982, 0.6489]], "relaxed_in": "r²SCAN", "starting_structure": "a calculated one from the Alexandria database"}, "values": {"net_doping_per_cm3": [1e+18, 1e+19, 1e+20, 1e+21], "seebeck_coefficient_microvolt_per_K": {"300 K": [-532, -336, -155, -26], "600 K": [-612, -414, -219, -52], "900 K": [-652, -453, -257, -75]}, "seebeck_coefficient_with_scattering_by_density_of_states_microvolt_per_K": {"300 K": [-472, -279, -122, -17], "600 K": [-577, -380, -193, -36], "900 K": [-624, -426, -232, -53]}, "seebeck_coefficient_by_axis_microvolt_per_K": {"a": {"300 K": [-533, -337, -155, -26], "600 K": [-612, -414, -220, -52], "900 K": [-652, -454, -257, -75]}, "c": {"300 K": [-436, -238, null, -22], "600 K": [null, null, null, -27], "900 K": [null, null, -130, -71]}}, "conductivity_over_relaxation_time_1e18_per_ohm_m_s": {"300 K": [0.04, 0.4, 3.8, 29], "600 K": [0.036, 0.36, 3.5, 28], "900 K": [0.033, 0.33, 3.2, 27]}, "conductivity_over_relaxation_time_by_axis_1e18_per_ohm_m_s": {"a": {"300 K": [0.059, 0.59, 5.6, 43], "600 K": [0.053, 0.53, 5.2, 42], "900 K": [0.049, 0.49, 4.8, 40]}, "c": {"300 K": [0.0014, 0.013, null, 0.0096], "600 K": [null, null, null, 0.018], "900 K": [null, null, 0.02, 0.029]}}, "fermi_level_above_the_conduction_band_bottom_eV": {"300 K": [-0.09, -0.03, 0.05, 0.27], "600 K": [-0.24, -0.12, 0.01, 0.27], "900 K": [-0.41, -0.23, -0.04, 0.26]}, "conductivity_mass_in_electron_masses": {"300 K": [0.71, 0.71, 0.75, 0.98], "600 K": [0.79, 0.79, 0.81, 1.0], "900 K": [0.85, 0.85, 0.87, 1.1]}, "seebeck_mass_in_electron_masses": {"300 K": [1.4, 1.4, 1.4, 0.86], "600 K": [1.3, 1.2, 1.2, 0.88], "900 K": [1.1, 1.1, 1.1, 0.87]}, "highest_power_factor_over_relaxation_time_1e10_W_per_m_K2_s": {"300 K": 9.0, "600 K": 18, "900 K": 25}, "doping_at_that_power_factor_per_cm3": {"300 K": 1e+20, "600 K": 2e+20, "900 K": 3e+20}, "seebeck_coefficient_at_that_power_factor_microvolt_per_K": {"300 K": -152, "600 K": -166, "900 K": -173}, "gap_of_these_bands_eV": 1.97}, "ground_state": {"method": "r²SCAN", "program": "dft", "energy_above_hull_meV_per_atom": 62, "magnetic_order": "none"}, "notes_on_the_results": {"notes": ["The bands have a gap of 1.97 eV, against a gap of 1.96 eV without spin–orbit coupling.", "Within 0.3 eV of their bottom, the conduction bands have minima at Γ (one valley) and at A (one valley, 0.03 eV higher). Valleys with a barrier of under 15 meV between them count as one. Where two bands cross, the interpolation can make the crossing look like a valley.", "The sums count the calculated bands' states within 1.2 eV of the band edges, with BoltzTraP2's limit on the Fermi function's argument (fd._FD_XMAX) set to 60. For the second set, our script finds the mean squared velocity at each energy in bins of 0.005 meV, on up to eight randomly shifted k-meshes.", "BoltzTraP2 interpolated the bands from 157 k-points that symmetry leaves distinct, and misses further points near the edges by about 3 meV. The crystal's lattice planes lie up to 11.3 Å apart, so each k-point near a band edge was put on a line of 16 across the zone, at right angles to those planes. As a check, the sums were repeated with lines of half as many, and with a Fourier series that is smoother from one line to the next, each time with other random shifts. That changes the given tables of Seebeck coefficients and conductivities by 5% or less, with a coefficient's size taken as at least 86 μV/K and at most 500. Any that it changes by over 5%, or doesn't give, is null, as is an axis's coefficient wherever its conductivity is. So is any mass or power factor that rests on one, or itself changes by over 10%, or whose best doping isn't settled.", "The values without an axis are for grains of all orientations side by side. It can conduct under 5% as well along c as it does at best, so the coefficient there is of little use."]}, "run_times": {"this_property": ["r²SCAN+SOC single point with band energies, 2 runs (18 atoms, 32 k-points): 17 s (bands at 28 k-points) and 32 s (bands at 54 k-points) on 16 vCPUs (Intel Xeon).", "r²SCAN+SOC single point with band energies (18 atoms, 32 k-points, bands at 117 k-points): 39 s on 16 vCPUs (Intel Xeon).", "BoltzTraP2, band interpolation and Boltzmann transport, 3 runs (18 atoms, 18 bands): from 18 s (81 irreducible k-points) to 23 s (157 irreducible k-points) on 4 vCPUs (AMD EPYC), summing to 62 s.", "BoltzTraP2, band interpolation and search for valleys (18 atoms, 18 bands, 46 irreducible k-points): 2 s on 4 vCPUs (Intel Xeon).", "Together these used 28 vCPU-minutes."]}}